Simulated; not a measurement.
{"formula": "C30H24N4", "space_group": "P-1", "property": "orbital make-up of the electronic states", "method": {"name": "r²SCAN+rVV10, with Löwdin's projections of the states", "program": "our DFT code", "known_error": "In our tests on 61 crystals, our DFT code and VASP agreed within 0.05 eV on a centre and 1 point on a share nine times in ten, but another choice of orbitals often changes a share by 10 to 60% of itself, and typically moves a centre by 0.1 eV, or by 0.3 for an early metal's d and 0.7 for a metal's p."}, "notes": ["Our DFT code projects the states on free atoms' orbitals, made orthogonal by Löwdin's method, and our own script averages over energy, so counts and shares are approximate.", "A shell's centre is the mean energy of the middle 80% of its filled states, over all its element's atoms, and its marks are the means around their 10% and 90% points. Its count includes its share of the bonds, so a formally empty shell has one too.", "Energies are from the valence-band top, and states are counted down to −12 eV. A shell may have gaps between its marks, so its centre is a mean and needn't be a level. Weight in a distant band can pull a mark far out, and the centre too.", "The shares of the highest filled and the lowest empty state are means over any states that are degenerate with them. Those within 0.3 eV can differ, since a flatter band nearby can outweigh that state.", "The rest of the states lies in shells that aren't named, such as most elements' outer s, or in no orbital, as between the atoms.", "The remaining notes are on the crystal's structure and ground state.", "In a crystal of molecules, the gap in r²SCAN+rVV10 was typically 35 to 45% narrower than by G₀W₀ in our tests."], "caution": "Some of these results are doubtful; see the notes after them.", "values": {"filled_shells": {"C 2p": {"electrons_per_atom": 2.8, "centre_eV": -5.69, "lower_mark_eV": -10.0, "upper_mark_eV": -2.0}, "H 1s": {"electrons_per_atom": 0.7, "centre_eV": -6.56, "lower_mark_eV": -10.5, "upper_mark_eV": -4.1}, "N 2p": {"electrons_per_atom": 3.3, "centre_eV": -5.29, "lower_mark_eV": -10.5, "upper_mark_eV": -1.5}}, "shares_within_0.3_eV_of_the_valence_band_top_percent": {"C 2p": 96, "N 2p": 2, "the rest": 1}, "shares_within_0.3_eV_of_the_conduction_band_bottom_percent": {"C 2p": 84, "N 2p": 11, "H 1s": 1, "the rest": 4}, "shares_of_the_highest_filled_state_percent": {"C 2p": 96, "N 2p": 2, "the rest": 1}, "shares_of_the_lowest_empty_state_percent": {"C 2p": 87, "N 2p": 7, "H 1s": 1, "the rest": 5}}, "structure": {"cell": {"a": 5.852, "b": 7.015, "c": 13.708, "alpha": 88.73, "beta": 72.75, "gamma": 84.86}, "sites": [["C", "2i", 0.0048, 0.4626, 0.0469], ["C", "2i", 0.0275, 0.9764, 0.2285], ["C", "2i", 0.1048, 0.5135, 0.7199], ["C", "2i", 0.0583, 0.9215, 0.1282], ["C", "2i", 0.1513, 0.5903, 0.6227], ["C", "2i", 0.2187, 0.3442, 0.0322], ["C", "2i", 0.2609, 0.5371, 0.7774], ["C", "2i", 0.2676, 0.8148, 0.0759], ["C", "2i", 0.3524, 0.6917, 0.5805], ["C", "2i", 0.3379, 0.3495, 0.9279], ["C", "2i", 0.3924, 0.7784, 0.4767], ["C", "2i", 0.4636, 0.6356, 0.7366], ["C", "2i", 0.3967, 0.8341, 0.225], ["C", "2i", 0.5084, 0.7117, 0.6387], ["C", "2i", 0.4423, 0.7634, 0.1253], ["H", "2i", 0.0285, 0.5715, 0.5785], ["H", "2i", 0.0813, 0.0398, 0.9077], ["H", "2i", 0.0514, 0.5653, 0.2481], ["H", "2i", 0.1363, 0.9425, 0.7279], ["H", "2i", 0.2585, 0.8982, 0.4776], ["H", "2i", 0.2788, 0.2559, 0.0867], ["H", "2i", 0.3735, 0.6739, 0.4224], ["H", "2i", 0.2954, 0.7667, -0.0016], ["H", "2i", 0.3364, 0.207, 0.3906], ["H", "2i", 0.4682, 0.1924, 0.7353], ["H", "2i", 0.4165, 0.344, 0.2183], ["H", "2i", 0.5705, 0.8299, 0.4478], ["N", "2i", 0.2005, 0.469, 0.8795], ["N", "2i", 0.1954, 0.9367, 0.2759]], "relaxed_in": "r²SCAN+rVV10", "starting_structure": "a measured one from the Crystallography Open Database"}, "ground_state": {"method": "r²SCAN+rVV10", "program": "our DFT code", "energy_above_hull_meV_per_atom": 194, "magnetic_order": "none"}, "notes_on_the_results": {"notes": ["What a shell has below the lowest energy that is counted, as in the 2s bands of N, O and F, is left out, so its count can be short. That limit may run through a band here, so the marks and centres of H 1s and N 2p may depend on it.", "The remaining notes are on the crystal's structure and ground state.", "Its volume ends 7% smaller than in the measured structure from which it began. The calculation leaves out thermal and zero-point expansion."]}, "run_times": {"this_property": ["Our DFT code, r²SCAN+rVV10 single point with density of states (58 atoms, 60 k-points, 400-point k-mesh for the density of states): 2.9 min on 16 vCPUs (Intel Xeon)."]}}